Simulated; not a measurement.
{"formula": "Fr2YbF4", "space_group": "I4/mmm", "property": "relaxed structure and formation energy", "method": {"name": "r²SCAN", "program": "dft", "known_error": "On oxides and halides in our tests, it missed measured formation enthalpies by 0.07 eV per atom and volumes by 1% on average."}, "notes": ["A learned potential took the relaxation's first steps, and DFT finished it. No distortion of lower symmetry was looked for, except any that an order of spins or orbitals brings, so the crystal may be unstable against one.", "The values with spin–orbit coupling rest on a further run, with no atom moved and the spins started along c. All the others leave it out.", "The hull is built from a list of measured and predicted phases of these elements, in the same method. Most of those were relaxed by a learned potential and then loosely by DFT, which in a few left the potential's cell as it was.", "A label such as F1 counts that element's sites, in the structure's order.", "The formation energy is relative to bcc Fr (a calculated form, as the solid has never been made), fcc Yb and F₂ molecules.", "Our list of phases has no other structure of this formula, so none was compared.", "Nearly all the compounds of Fr from which the hull is built are copies of like elements' compounds, so a missing competing phase is likelier than usual.", "r²SCAN binds trivalent Yb too weakly, by about 0.6 eV for each Yb atom beyond its usual error, and divalent YbCl₂ by 0.4, in our tests against measurement.", "Francium has no stable isotope, so this crystal is radioactive.", "r²SCAN can give a metal moments that are too large, or that the real one lacks, and can choose the wrong order."], "caution": "Some of these results are doubtful; see the notes after them.", "values": {"formation_energy_eV_per_atom": -3.348, "energy_above_hull_meV_per_atom": 0, "band_gap_eV": 0.0, "states_at_fermi_level_per_eV_per_atom": null, "unenhanced_sommerfeld_coefficient_mJ_per_K2_per_mol_of_atoms": null, "density_g_per_cm3": 7.1, "volume_Å3_per_atom": 23.22, "magnetic_order": "ferromagnetic", "kind_of_order_is_decided_in_this_method": false, "net_moment_μB_per_formula_unit": 0.14, "formation_energy_with_spin_orbit_eV_per_atom": -3.344, "band_gap_with_spin_orbit_eV": 0.0, "states_at_fermi_level_with_spin_orbit_per_eV_per_atom": null, "dimensions_of_bonding": 3, "is_polar": false, "nearest_neighbours_Å": {"Yb–F": 2.27, "Fr–F": 3.12}, "neighbours": {"Fr": "9 F (1 at 3.12, 4 at 3.24 and 4 at 3.28 Å)", "Yb": "6 F (2 at 2.27 and 4 at 2.29 Å) [YbF₆ octahedron]", "F1": "2 Yb at 2.29 Å (180° apart) and 4 Fr at 3.28 Å", "F2": "1 Yb at 2.27 Å and 5 Fr (1 at 3.12 and 4 at 3.24 Å)"}, "shortest_distances_of_other_pairs_Å": {"Fr–Yb": 4.0}, "lowest_mixture_of_other_formulas": [{"formula": "FrYbF3", "space_group": "Pm-3m", "share_of_atoms": 0.714, "formation_energy_eV_per_atom": -3.558, "structure_is_by_analogy": true}, {"formula": "FrF", "space_group": "Fm-3m", "share_of_atoms": 0.286, "formation_energy_eV_per_atom": -2.761, "structure_is_by_analogy": true}], "energy_above_that_mixture_meV_per_atom": -18}, "structure": {"cell": {"a": 4.587, "c": 15.45}, "sites": [["Fr", "4e", 0, 0, 0.3486], ["Yb", "2a", 0, 0, 0], ["F", "4c", 0, 0.5, 0], ["F", "4e", 0, 0, 0.147]], "relaxed_in": "r²SCAN", "before_relaxation": {"source": "a guess, made by putting other elements into another crystal's structure, with its cell estimated from like compounds, by learned potentials and a fit to DFT's volumes", "space_group": "I4/mmm", "cell": {"a": 4.614, "c": 15.206}, "sites": [["Fr", "4e", 0, 0, 0.3494], ["Yb", "2a", 0, 0, 0], ["F", "4c", 0, 0.5, 0], ["F", "4e", 0, 0, 0.1519]]}}, "notes_on_the_results": {"notes": ["Through its 6 F, Yb shares corners with 4 Yb (Yb–F–Yb 180°). That count leaves out Fr.", "The relaxed crystal is itself among the listed phases, one built by analogy with a form of Cs₂CaF₄.", "The magnetic order is undecided, since no order with opposed spins was tried.", "It has no gap, as the valence and conduction bands overlap, by at least 0.23 eV. r²SCAN puts ytterbium's filled 4f states too high, which often closes a gap, and then makes its magnetic order unreliable. In that functional the crystal's electrons nearly fill whole bands, so the real one may well be a semiconductor.", "Its moment on Yb probably comes from its 4f states lying too high, since divalent Yb has none.", "No value is given for the states at the Fermi level or the Sommerfeld coefficient, since the states vary too steeply with energy there for an average to describe them."]}, "run_times": {"relaxation_and_ground_state": ["The learned potential PET-MAD, first guess at the structure, which DFT may not use (7 atoms): 12 s on 4 vCPUs (AMD EPYC).", "r²SCAN single point, 6 runs (7 atoms): from 44 s (147 k-points, spin-polarised, light settings) to 5.1 min (576 k-points, spin-polarised) on 4 vCPUs (Intel Xeon), summing to 11 min.", "r²SCAN relaxation (7 atoms, 243 k-points, spin-polarised, 7 steps): 2.4 min on 16 vCPUs (Intel Xeon).", "r²SCAN single point with band energies (7 atoms, 576 k-points, bands at 128 k-points, spin-polarised): 60 s on 16 vCPUs (Intel Xeon).", "r²SCAN single point with density of states (7 atoms, 147 k-points, 1,176-point k-mesh for the density of states, spin-polarised): 32 s on 16 vCPUs (Intel Xeon).", "r²SCAN+SOC single point with density of states (7 atoms, 147 k-points, 1,176-point k-mesh for the density of states): 3.2 min on 16 vCPUs (Intel Xeon).", "Together these used 2.6 vCPU-hours."]}}